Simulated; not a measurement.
{"formula": "Tl3VBr6", "space_group": "P2_1/c", "property": "Bader charges", "method": {"name": "r²SCAN+U+rVV10 (U = 1 eV on V), with Bader's analysis of the density", "program": "our DFT code", "known_error": "In our tests on over 100 crystals, our DFT code's and VASP's mean charges of an element differed by 0.01 e in the median, and by about 0.3 e at most, in perchlorates, where our DFT code's match a calculation with all the electrons."}, "notes": ["A Bader charge is not an oxidation state: in a salt it's usually smaller, and in an alloy it also counts how the atoms share the space.", "Our own script averages the atoms' charges, and gives any maximum of the density on a bond between two like atoms of a non-metal or metalloid to those atoms.", "The values leave out spin–orbit coupling.", "The remaining notes are on the crystal's structure and ground state.", "In our tests on five chlorides and bromides, the gap in r²SCAN with a U was up to 1.5 eV too narrow.", "r²SCAN+U+rVV10 can choose the wrong magnetic order, or give one to a crystal that really has none."], "caution": "The crystal's structure or ground state is in some doubt; see the notes after the results.", "structure": {"cell": {"a": 7.133, "b": 8.359, "c": 12.335, "beta": 120.28}, "sites": [["Tl", "2a", 0, 0, 0], ["Tl", "4e", 0.1956, 0.0929, 0.7486], ["V", "2d", 0.5, 0, 0.5], ["Br", "4e", 0.1589, 0.1509, 0.4616], ["Br", "4e", 0.2944, 0.7334, 0.4338], ["Br", "4e", 0.408, 0.053, 0.2748]], "relaxed_in": "r²SCAN+U+rVV10 (U = 1 eV on V)", "starting_structure": "a calculated one from the Alexandria database"}, "values": {"mean_charges_e": {"Tl": 0.7, "V": 1.64, "Br": -0.62}, "mean_basin_volumes_Å3": {"Tl": 31.0, "V": 10.4, "Br": 35.6}}, "ground_state": {"method": "r²SCAN+U+rVV10", "program": "our DFT code", "energy_above_hull_meV_per_atom": 21, "magnetic_order": "ferromagnetic", "kind_of_order_is_decided_in_this_method": false}, "notes_on_the_results": {"notes": ["The remaining notes are on the crystal's structure and ground state.", "The magnetic order is undecided, since the lowest states are too close to rank with confidence. The spins lie 7.1 Å or more apart and hardly couple, so they would be paramagnetic at all but the lowest temperatures."]}, "run_times": {"this_property": ["Our DFT code, r²SCAN+U+rVV10 single point with Bader charges (20 atoms, 72 k-points, spin-polarised): 34 s on 16 vCPUs (AMD EPYC)."]}}